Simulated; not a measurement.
{"material": "amorphous SiO₂/largely crystalline HfO₂ with an oxide layer of 75% Nd and 25% Dy", "family": "dipole layers between amorphous silica and largely crystalline hafnia", "design": {"dopant": "Dy", "codopant": "Nd", "share": 75}, "added_cations_1e14_per_cm2": {"Dy": 1.81, "Nd": 5.44}, "method": "Learned potentials made this structure. NEP89 quenched the two films, and PET-MAD relaxed them, and then, with every mass set to 25 u, melted the middle of the stack at 5000 K, held it at 3200 K for 4.5 ps, cooled it to 1400 K in 9 ps and then to 100 K, and relaxed it. r²SCAN in our DFT code at 500 eV (PAW, Γ point, dipole correction) then relaxed it for up to 12 steps, towards 0.12 eV/Å. Atoms tagged 0 stayed where the potentials put them, and those tagged 2 moved as one body. The undoped stacks' and crystalline oxides' values were calculated beforehand in our DFT code, with the same PAW files. A threshold shift is the vacuum step of a blank, which is the same stack with a layer of HfO₂, less this stack's. The learned potential is poor for open 4f shells, so it melted Y in place of Dy, and only the DFT relaxation tells the two apart. There Dy is trivalent, with its 4f electrons held in the core, so their levels are left out of the gap. The learned potential is poor for open 4f shells, so it melted La in place of Nd, and only the DFT relaxation tells the two apart. There Nd is trivalent, with its 4f electrons held in the core, so their levels are left out of the gap.", "check_against_measurements": "This method missed its check: for six elements, differences between mean shifts were 0.32 V off, where 0.25 was allowed and predicting no change gives 0.44. That supports a large change's direction, and not its size. The other quantities are unchecked. Measured with Dy alone, in other stacks: about −0.25 V from a 1 nm cap, of which an unknown share reached the interface (Van Elshocht et al., Journal of Vacuum Science and Technology B 27, 209, 2009). No measured shift was compared for Nd.", "limits": "There is no silicon channel, gate metal or fixed charge, and the layer was put at the interface by hand. The potentials have no explicit long-range electrostatics. PET-MAD's energies favour large dipoles more than r²SCAN's do, so it probably exaggerates differences between layers. The slab's free faces can set its gap. The melt's height is fixed by an assumed volume for each oxide, which the added thickness mostly repeats.", "note": "This is one small glass. Its step scatters from glass to glass by 0.6 to 1.2 V, depending on the layer, so only the mean of many is a prediction. A state's shares are as our DFT code divides it among the atoms, and another division would give other shares.", "caution": "Some of these results are doubtful; see the notes after them.", "zero_of_the_shifts": "The blank only adds HfO₂ to HfO₂, which should shift nothing, yet its vacuum step lies 0.26 ± 0.05 V from that of the stack with no layer, for an unknown cause. So the zero of these shifts is unsure by about that much, and those from the blank were mostly more negative than the measured ones.", "threshold_shift_of_all_cells_V": {"mean": -0.584, "standard_error": 0.072, "cells": 128, "mean_from_the_stack_with_no_layer": -0.319}, "r2SCAN": {"vacuum_step_hafnia_less_silica_eV": -0.123, "slab_gap_eV": 3.896, "highest_filled_state_shares": {"Si": 0.0, "O": 0.95, "Hf": 0.05, "Nd": 0.0, "Dy": 0.0}, "lowest_empty_state_shares": {"Si": 0.1, "O": 0.6, "Hf": 0.01, "Nd": 0.28, "Dy": 0.01}, "threshold_shift_V": -1.794, "largest_force_left_eV_per_angstrom": 0.05, "dopants": {"Dy": {"effective_coordination_number": 6.35, "oxygen_bond_angstrom": 2.297, "share_of_its_oxygens_on_Si": 0.31, "share_of_its_oxygens_on_Hf": 0.69}, "Nd": {"effective_coordination_number": 5.06, "oxygen_bond_angstrom": 2.368, "share_of_its_oxygens_on_Si": 0.54, "share_of_its_oxygens_on_Hf": 0.54}}, "Si_O_Si_bridges": 42, "oxygens_on_one_Si": 12, "O_O_bonds": 0}, "structure_from_the_learned_potentials": {"cell_angstrom": [10.5, 10.5, 29.0], "elements": "Si Si O O Si O Si O O O O O Si O O O Si O O O O Si O O Si O O O O O Si O O O O O O Si O O Si O O O Si O O O O O O Si O Si O O O Si O Si Si O Si Si Si Si Si O Si O Si O O O O Hf O Hf O O Hf O O Hf Hf Hf O Hf Hf O Hf O O O O O O O O Hf Hf O O O Hf Hf O Hf O O O O O Hf O O Hf Hf O O O Hf O O O O O Hf O O O Hf Hf O O O O Hf Hf Hf O O O O Nd O O Nd O O Nd O O Dy Dy O O O O O Nd O Nd Nd", "tags": "11101100101010010100111100111001100011101110011100100000011110100000011022212222111112112111122221212221221222112112221111211121112221221121212111111111111111111111", "positions_angstrom": [[0.721, 7.963, 10.444], [0.296, 2.758, 11.922], [9.757, 7.879, 9.668], [8.092, 8.083, 7.577], [0.012, 2.149, 8.78], [0.745, 6.916, 16.555], [3.524, 4.917, 7.603], [3.116, 3.634, 6.658], [2.074, 8.51, 9.692], [4.098, 6.416, 5.111], [4.54, 3.421, 11.401], [0.769, 2.7, 5.682], [1.036, 9.33, 13.271], [2.774, 8.664, 6.081], [2.64, 6.227, 7.244], [7.583, 1.569, 9.605], [5.498, 5.743, 5.743], [0.454, 4.376, 12.255], [1.29, 6.825, 5.155], [4.812, 10.078, 5.675], [3.138, 0.25, 10.681], [4.934, 3.652, 9.882], [0.57, 8.848, 11.792], [0.822, 6.418, 10.979], [6.309, 0.128, 5.869], [5.06, 5.32, 7.25], [7.419, 9.524, 9.632], [6.793, 7.058, 10.427], [3.686, 4.486, 9.17], [6.863, 2.955, 7.312], [2.055, 2.389, 6.638], [5.205, 2.242, 9.087], [6.446, 9.164, 12.05], [10.346, 6.828, 7.496], [1.585, 2.335, 8.196], [8.13, 5.674, 8.59], [4.805, 8.787, 9.99], [8.527, 0.23, 9.938], [10.45, 2.707, 10.314], [6.619, 6.899, 5.687], [10.095, 5.73, 11.89], [9.848, 0.616, 8.959], [9.829, 2.224, 13.062], [3.594, 10.123, 8.11], [2.75, 7.057, 5.85], [8.714, 5.322, 11.09], [6.347, 4.471, 9.998], [8.729, 0.188, 11.504], [6.418, 1.572, 5.11], [9.166, 7.465, 5.255], [7.544, 0.294, 14.169], [3.431, 10.082, 6.504], [10.021, 4.987, 5.745], [7.791, 7.989, 5.97], [2.642, 0.963, 6.14], [6.151, 4.342, 5.136], [6.517, 0.387, 7.454], [6.361, 8.637, 10.523], [1.611, 8.279, 14.385], [3.395, 9.535, 9.621], [2.95, 0.969, 12.145], [9.66, 3.036, 7.665], [7.454, 5.61, 10.085], [9.029, 7.041, 8.417], [10.364, 6.546, 5.885], [6.956, 3.012, 5.679], [6.589, 1.735, 8.34], [8.534, 3.008, 5.283], [9.867, 3.431, 6.09], [9.714, 6.604, 13.166], [6.002, 6.035, 15.001], [7.341, 9.453, 5.417], [5.94, 7.351, 23.884], [8.332, 9.1, 21.877], [3.132, 0.35, 23.831], [6.053, 3.669, 17.411], [5.611, 2.101, 22.073], [9.749, 0.347, 22.362], [5.94, 0.351, 23.884], [3.083, 9.102, 21.874], [8.376, 9.087, 19.784], [7.155, 7.573, 19.292], [1.195, 5.184, 18.756], [2.958, 1.984, 19.74], [10.222, 3.788, 18.143], [7.084, 9.1, 23.461], [6.136, 2.48, 19.237], [8.087, 2.085, 19.671], [4.498, 7.351, 22.357], [9.306, 5.887, 18.048], [0.394, 7.22, 18.617], [4.29, 1.308, 12.93], [6.151, 5.347, 18.76], [5.611, 5.6, 22.072], [3.082, 2.102, 21.875], [0.69, 0.347, 23.887], [3.082, 5.604, 21.875], [4.368, 0.488, 20.212], [8.38, 3.852, 23.836], [8.036, 5.603, 19.576], [1.836, 5.598, 23.462], [5.94, 3.852, 23.886], [0.361, 9.099, 22.074], [6.802, 4.76, 15.733], [7.085, 5.6, 23.462], [1.835, 2.098, 23.462], [5.373, 6.88, 16.274], [7.085, 2.1, 23.462], [0.69, 3.849, 23.89], [3.131, 3.85, 23.83], [4.408, 7.244, 20.23], [1.728, 0.373, 19.942], [8.332, 2.102, 21.878], [5.383, 7.235, 18.305], [9.086, 8.216, 15.596], [3.132, 7.351, 23.833], [9.748, 7.348, 22.362], [4.499, 3.852, 22.358], [1.712, 7.367, 20.088], [9.377, 3.838, 20.228], [4.936, 9.201, 18.146], [2.899, 5.711, 19.79], [0.36, 5.598, 22.075], [9.637, 9.073, 18.228], [3.445, 6.607, 18.06], [9.494, 7.271, 20.228], [0.36, 2.099, 22.077], [0.401, 8.879, 15.974], [3.699, 3.858, 20.138], [1.514, 9.034, 17.901], [0.692, 7.348, 23.887], [1.837, 9.097, 23.461], [9.748, 3.848, 22.363], [3.657, 1.362, 17.928], [8.381, 7.351, 23.837], [8.381, 0.349, 23.835], [9.546, 0.371, 20.242], [5.517, 0.656, 18.319], [4.5, 0.352, 22.359], [0.351, 0.361, 18.51], [5.61, 9.101, 22.071], [10.201, 3.71, 16.169], [8.332, 5.602, 21.877], [7.198, 0.144, 19.34], [3.089, 4.553, 12.659], [9.354, 1.748, 18.091], [4.117, 3.991, 16.885], [9.16, 5.883, 15.476], [1.346, 2.449, 18.387], [10.231, 9.894, 14.054], [2.981, 6.038, 15.918], [1.903, 2.282, 12.018], [6.209, 1.75, 16.752], [3.067, 9.102, 19.59], [8.238, 8.749, 13.56], [2.358, 4.109, 14.681], [0.55, 0.456, 16.382], [2.136, 10.478, 13.121], [4.694, 5.648, 14.102], [7.154, 6.867, 14.254], [6.566, 1.047, 12.372], [8.043, 3.798, 18.284], [9.235, 1.514, 15.212], [2.624, 2.37, 16.154]]}, "structure_after_r2SCAN": {"cell_angstrom": [10.5, 10.5, 29.0], "elements": "Si Si O O Si O Si O O O O O Si O O O Si O O O O Si O O Si O O O O O Si O O O O O O Si O O Si O O O Si O O O O O O Si O Si O O O Si O Si Si O Si Si Si Si Si O Si O Si O O O O Hf O Hf O O Hf O O Hf Hf Hf O Hf Hf O Hf O O O O O O O O Hf Hf O O O Hf Hf O Hf O O O O O Hf O O Hf Hf O O O Hf O O O O O Hf O O O Hf Hf O O O O Hf Hf Hf O O O O Nd O O Nd O O Nd O O Dy Dy O O O O O Nd O Nd Nd", "tags": "11101100101010010100111100111001100011101110011100100000011110100000011022212222111112112111122221212221221222112112221111211121112221221121212111111111111111111111", "positions_angstrom": [[0.748, 7.881, 10.34], [0.299, 2.676, 11.842], [9.737, 7.856, 9.667], [8.092, 8.083, 7.577], [-0.008, 2.089, 8.738], [0.417, 6.826, 16.173], [3.524, 4.917, 7.603], [3.116, 3.634, 6.658], [2.061, 8.366, 9.495], [4.098, 6.416, 5.111], [4.577, 3.345, 11.382], [0.769, 2.7, 5.682], [0.991, 9.308, 13.143], [2.774, 8.664, 6.081], [2.64, 6.227, 7.244], [7.55, 1.523, 9.626], [5.498, 5.743, 5.743], [0.422, 4.298, 12.087], [1.29, 6.825, 5.155], [4.812, 10.078, 5.675], [3.026, 0.073, 10.635], [4.932, 3.618, 9.868], [0.721, 8.811, 11.636], [0.835, 6.332, 10.871], [6.309, 0.128, 5.869], [5.06, 5.32, 7.25], [7.34, 9.485, 9.522], [6.792, 7.043, 10.418], [3.674, 4.478, 9.177], [6.863, 2.955, 7.312], [2.055, 2.389, 6.638], [5.184, 2.224, 9.045], [6.259, 9.222, 11.889], [10.346, 6.828, 7.496], [1.585, 2.335, 8.196], [8.13, 5.674, 8.59], [4.736, 8.617, 9.843], [8.489, 0.143, 9.874], [10.382, 2.604, 10.262], [6.619, 6.899, 5.687], [10.084, 5.662, 11.79], [9.786, 0.564, 8.858], [9.882, 2.113, 12.987], [3.594, 10.123, 8.11], [2.75, 7.057, 5.85], [8.683, 5.247, 11.044], [6.329, 4.452, 9.929], [8.705, -0.014, 11.424], [6.418, 1.572, 5.11], [9.166, 7.465, 5.255], [7.407, 0.291, 13.965], [3.431, 10.082, 6.504], [10.021, 4.987, 5.745], [7.791, 7.989, 5.97], [2.642, 0.963, 6.14], [6.151, 4.342, 5.136], [6.517, 0.387, 7.454], [6.279, 8.602, 10.41], [1.579, 8.263, 14.243], [3.346, 9.414, 9.549], [2.878, 0.894, 12.049], [9.66, 3.036, 7.665], [7.43, 5.592, 10.063], [9.029, 7.041, 8.417], [10.364, 6.546, 5.885], [6.956, 3.012, 5.679], [6.589, 1.735, 8.34], [8.534, 3.008, 5.283], [9.867, 3.431, 6.09], [9.732, 6.553, 13.05], [5.742, 6.057, 14.554], [7.341, 9.453, 5.417], [5.514, 7.291, 23.424], [7.906, 9.04, 21.417], [2.706, 0.29, 23.372], [5.652, 3.65, 16.956], [5.185, 2.041, 21.613], [9.323, 0.287, 21.902], [5.513, 0.291, 23.424], [2.657, 9.042, 21.415], [7.984, 9.049, 19.313], [6.801, 7.53, 18.781], [0.841, 5.118, 18.366], [2.621, 1.933, 19.291], [9.843, 3.763, 17.796], [6.658, 9.04, 23.002], [5.724, 2.418, 18.769], [7.661, 2.026, 19.202], [4.072, 7.291, 21.898], [8.948, 5.809, 17.633], [0.047, 7.13, 18.257], [4.257, 1.14, 12.764], [5.763, 5.314, 18.313], [5.185, 5.54, 21.612], [2.656, 2.042, 21.415], [0.264, 0.287, 23.428], [2.656, 5.544, 21.415], [4.005, 0.43, 19.726], [7.954, 3.792, 23.376], [7.623, 5.557, 19.14], [1.41, 5.538, 23.002], [5.513, 3.792, 23.426], [-0.066, 9.039, 21.614], [6.478, 4.749, 15.295], [6.659, 5.54, 23.003], [1.409, 2.038, 23.002], [5.076, 6.905, 15.804], [6.658, 2.04, 23.003], [0.264, 3.789, 23.43], [2.705, 3.79, 23.37], [4.053, 7.193, 19.767], [1.384, 0.325, 19.537], [7.906, 2.042, 21.418], [5.014, 7.216, 17.835], [8.756, 8.175, 15.323], [2.706, 7.291, 23.374], [9.322, 7.288, 21.903], [4.073, 3.792, 21.898], [1.373, 7.276, 19.689], [8.969, 3.784, 19.785], [4.539, 9.165, 17.676], [2.581, 5.645, 19.321], [-0.066, 5.538, 21.616], [9.299, 9.034, 17.804], [3.078, 6.595, 17.591], [9.097, 7.218, 19.781], [-0.067, 2.039, 21.617], [0.086, 8.807, 15.712], [3.364, 3.799, 19.706], [1.154, 8.953, 17.564], [0.266, 7.288, 23.427], [1.41, 9.037, 23.001], [9.322, 3.788, 21.903], [3.277, 1.392, 17.428], [7.955, 7.291, 23.377], [7.955, 0.289, 23.375], [9.135, 0.329, 19.792], [5.118, 0.622, 17.788], [4.073, 0.292, 21.899], [-0.003, 0.319, 18.155], [5.184, 9.041, 21.612], [9.946, 3.665, 15.802], [7.906, 5.543, 21.417], [6.834, 0.09, 18.77], [2.936, 4.594, 12.292], [9.0, 1.715, 17.645], [3.736, 4.045, 16.491], [8.839, 5.87, 15.173], [0.959, 2.438, 18.057], [10.091, 9.743, 13.818], [2.691, 6.183, 15.416], [1.93, 2.269, 11.833], [5.88, 1.752, 16.283], [2.721, 9.036, 19.157], [8.073, 8.789, 13.307], [2.121, 4.252, 14.282], [0.285, 0.435, 16.068], [1.957, 10.582, 13.092], [4.43, 5.761, 13.62], [6.967, 6.82, 13.84], [6.416, 1.045, 12.199], [7.644, 3.747, 17.849], [9.009, 1.496, 15.054], [2.055, 2.588, 15.865]]}, "notes_on_the_results": {"known_limit": "Where our DFT code holds a lanthanide's 4f shell in the core, it uses pslibrary's PAW files with an added f projector. That projector was set by agreement with VASP, so a repeat in VASP isn't wholly independent. "}, "run_times": ["melt and quench of 2 cells with the learned potential PET-MAD, 64 runs (164 atoms): 2,217 to 6,336 s each on 4 vCPUs (AMD EPYC, Intel Xeon).", "r²SCAN relaxation in our DFT code, 128 runs (164 atoms): 153 to 1,060 s each on 16 vCPUs (AMD EPYC, Intel Xeon).", "HSE06 single point in our DFT code, 4 runs (164 atoms): 430 to 1,171 s each on 16 vCPUs (AMD EPYC, Intel Xeon)."]}